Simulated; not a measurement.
{"formula": "KTlH2Cl4", "space_group": "I422", "property": "refractive index and optical absorption", "method": {"name": "r²SCAN by independent particles, moved to HSE06's gap, without excitons, local fields, phonons or spin–orbit coupling", "program": "dft", "known_error": "In our tests on 54 crystals with direct gaps over 1.2 eV, it missed the refractive index measured below the gap by 3% on average, while Abbe numbers were about a quarter too high, and absorption near the edge was often only half the measured."}, "notes": ["If p, d or f levels of Tl form a band edge, spin–orbit coupling mixes them, which can shrink the spread between polarisations.", "The onsets share the error of HSE06's gap. In our tests on ten halides of Tl or Pb, HSE06 without spin–orbit coupling missed the measured gap by 0.3 eV on average, either way.", "In our tests on five halides of Tl or Pb, HSE06's gap with the coupling was 0.4 to 1.0 eV narrower than the measured one.", "Coordinates of k are in the reciprocal axes of the conventional cell.", "The remaining notes are on the crystal's structure and ground state.", "Without spin–orbit coupling, the gap in r²SCAN of a halide of Tl or Pb is typically about 10% too narrow.", "With spin–orbit coupling a gap in r²SCAN is usually too narrow, so it needn't be nearer the real one than the gap without."], "caution": "Some of these results are doubtful; see the notes after them.", "structure": {"cell": {"a": 6.995, "c": 7.899}, "sites": [["K", "2a", 0, 0, 0], ["Tl", "2b", 0, 0, 0.5], ["H", "4d", 0, 0.5, 0.25], ["Cl", "8j", 0.3427, 0.8427, 0.25]], "relaxed_in": "r²SCAN", "starting_structure": "a guess, made by putting other elements into another crystal's structure, and relaxing or resizing it with learned potentials"}, "values": {"refractive_index_at_long_wavelengths": 1.78, "electronic_permittivity": 3.17, "refractive_index_at_589_nm": 1.82, "refractive_index_at_589_nm_by_polarisation": {"across c": 1.85, "along c": 1.75}, "birefringence_at_long_wavelengths": 0.093, "birefringence_at_589_nm": 0.098, "abbe_number": 30, "onset_of_direct_absorption_at_1_per_μm_eV": 5.16, "onset_above_band_gap_eV": 0.12, "onset_of_direct_absorption_at_10_per_μm_eV": 5.57, "direct_absorption_at_589_nm_per_μm": 0, "efficiency_of_an_ideal_solar_cell_0.5_μm_thick_by_direct_absorption_percent": 0.0}, "ground_state": {"method": "r²SCAN", "program": "dft", "energy_above_hull_meV_per_atom": 1, "magnetic_order": "none"}, "notes_on_the_results": {"notes": ["Every transition is moved up by 0.46 eV, which makes the least direct gap 5.11 eV, as in HSE06. The band gap in HSE06 is 5.04 eV, and without phonons nothing is absorbed between the two.", "The transition across r²SCAN's least direct gap, at the zone-boundary point k = (0, 0, 1), is allowed: its Kane energy 2|p|²/m is 2.96 eV, as a mean over polarisations (0.00 across c and 8.9 along c).", "Some polarisation reaches 1 per μm at 5.12 eV, and at 5.50 eV all of them do, a spread of 0.39 eV. By axis, it is first reached at 5.50 eV across c and 5.12 eV along c.", "Up to 12 eV, the mean ε₂, smoothed by 0.1 eV, has peaks of 4.1 at 6.1 eV, 3.8 at 6.9 eV, 7.6 at 8.9 eV and 3.3 at 10.0 eV.", "Spin–orbit coupling, which is left out, narrows the least direct gap by 0.53 eV, and may move the onsets by as much."]}, "run_times": {"this_property": ["HSE06 single point with band energies (8 atoms, 3×3×3 k-mesh, bands at 3 k-points): 6 s on 16 vCPUs (Intel Xeon).", "r²SCAN single point with independent-particle optics (8 atoms, 5×5×5 k-mesh, 62 bands, k·p interpolation between the k-points): 25 s on 4 vCPUs (AMD EPYC).", "r²SCAN single point with independent-particle optics (8 atoms, 5×5×5 k-mesh, 1 k-point for the optics, 21 empty bands): 7 s on 4 vCPUs (AMD EPYC).", "Together these used 3.7 vCPU-minutes."]}}